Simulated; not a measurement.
{"formula": "Ni2Si", "space_group": "P6_3/mmc", "property": "plasma frequency and Fermi velocity", "method": {"name": "r²SCAN", "program": "The DFT code and BoltzTraP2 26.3.1", "known_error": "In our tests on 28 metals, its plasma frequencies missed the measured ones by 13% in the median and were mostly too high, most of all in the magnets Fe and FeSn, at 1.7 and 2.6 times the measured."}, "notes": ["BoltzTraP2 interpolated the bands from 610 irreducible k-points. The sums over the Fermi surface are at 300 K, without spin–orbit coupling. The plasma frequency is Drude's, unscreened. All electrons are taken to have one mean free path λ, which isn't calculated. Correlations that make electrons heavier are left out.", "The remaining notes are on the crystal's structure and ground state.", "A real form can lie above another if it is made at high pressure or temperature. DFT can also misrank two forms, as r²SCAN puts rutile above anatase, and hcp Co above bcc."], "structure": {"cell": {"a": 3.87, "c": 4.926}, "sites": [["Ni", "2a", 0, 0, 0], ["Ni", "2c", "1/3", "2/3", 0.25], ["Si", "2d", "1/3", "2/3", 0.75]], "relaxed_in": "r²SCAN", "starting_structure": "a calculated one from the Materials Project"}, "values": {"plasma_frequency_eV": 5.53, "rms_fermi_velocity_1e5_m_per_s": 4.68, "resistivity_times_mean_free_path_1e-16_ohm_m2": 8.19, "lowest_plasma_frequency_eV": 4.66, "highest_plasma_frequency_eV": 5.92, "resistivity_times_mean_free_path_along_best_axis_1e-16_ohm_m2": 7.45, "resistivity_times_mean_free_path_along_worst_axis_1e-16_ohm_m2": 10.2}, "measured": ["Measured on Ni2Si (Pnma): plasma energy 2.4 eV (optical)."], "ground_state": {"method": "r²SCAN", "program": "dft", "energy_above_hull_meV_per_atom": 50, "magnetic_order": "none"}, "notes_on_the_results": {"notes": ["The plasma frequency is 5.92 eV in the ab plane and 4.66 along c, with a root mean square of 5.53.", "The resistivity times λ is 7.45 × 10⁻¹⁶ Ω m² in the ab plane and 10.2 along c, with a harmonic mean of 8.19.", "The remaining notes are on the crystal's structure and ground state.", "The crystal lies 50 meV per atom above another structure of this formula, a measured one (COD 2310985) in space group Pnma."]}, "run_times": {"this_property": ["r²SCAN single point with band energies, 4 runs (6 atoms, 800 k-points): from 9 s (bands at 114 k-points) to 14 s (bands at 320 k-points) on 4 vCPUs (AMD EPYC), summing to 45 s.", "r²SCAN single point with band energies (6 atoms, 800 k-points, bands at 610 k-points): 11 s on 16 vCPUs (AMD EPYC).", "BoltzTraP2, band interpolation and Boltzmann transport, 3 runs (6 atoms, 4 bands): from 9 s (610 irreducible k-points) to 11 s (231 irreducible k-points) on 4 vCPUs (AMD EPYC), summing to 31 s.", "Together these used 8.0 vCPU-minutes."]}}